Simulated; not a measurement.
{"formula": "Fe3Cr2Si3O12", "space_group": "Cc", "property": "electric field gradients and quadrupole couplings", "method": {"name": "r²SCAN+U (U = 2.5 eV on Fe and 1 eV on Cr)", "program": "dft", "known_error": "In our tests on 74 crystals, none a known magnet or with a U, 83 quadrupole couplings lay typically 10% from the measured ones, but small ones can be far off, and in four salts with nearly degenerate d orbitals Fe's Mössbauer splittings were mostly 1.6 to 3 times too large."}, "notes": ["The gradients are for atoms at rest. Vzz is the tensor's principal value of largest size. A coupling is the size of eQVzz/h, for the isotope's tabulated quadrupole moment Q (Stone, IAEA, INDC(NDS)-0833, 2021). A site's number counts its element's sites in the structure's order.", "The gradients are those of the magnetic state, whose order, uneven filling of the orbitals or slight distortion can give a site a gradient or an asymmetry that the structure's symmetry forbids. Where it makes a site's atoms differ, the largest is given. An NQR line leaves out the hyperfine field of that order, which would split it.", "The remaining notes are on the crystal's structure and ground state.", "In our tests on oxides, the gap in r²SCAN with a U missed measured ones by 0.5 eV on average, and was about as often too wide as too narrow.", "r²SCAN+U can choose the wrong magnetic order, or give one to a crystal that really has none.", "With a U, an order of the d orbitals can distort a crystal far more than it really does."], "caution": "The crystal's structure or ground state is in some doubt; see the notes after the results.", "values": {"sites": {"Fe1": {"Vzz_1e21_V_per_m2": 19.2, "asymmetry": 0.52}, "Fe2": {"Vzz_1e21_V_per_m2": 19.4, "asymmetry": 0.53}, "Fe3": {"Vzz_1e21_V_per_m2": 18.6, "asymmetry": 0.77}, "Fe4": {"Vzz_1e21_V_per_m2": 19.0, "asymmetry": 0.66}, "Fe5": {"Vzz_1e21_V_per_m2": 19.3, "asymmetry": 0.52}, "Fe6": {"Vzz_1e21_V_per_m2": 19.1, "asymmetry": 0.67}, "Cr1": {"Vzz_1e21_V_per_m2": 0.38, "asymmetry": 0.36, "isotope": "53Cr", "quadrupole_coupling_size_MHz": 1.38, "highest_NQR_line_MHz": 0.704}, "Cr2": {"Vzz_1e21_V_per_m2": 0.39, "asymmetry": 0.39, "isotope": "53Cr", "quadrupole_coupling_size_MHz": 1.42, "highest_NQR_line_MHz": 0.729}, "Cr3": {"Vzz_1e21_V_per_m2": 0.39, "asymmetry": 0.25, "isotope": "53Cr", "quadrupole_coupling_size_MHz": 1.41, "highest_NQR_line_MHz": 0.71}, "Cr4": {"Vzz_1e21_V_per_m2": 0.23, "asymmetry": 0.02, "isotope": "53Cr", "quadrupole_coupling_size_MHz": 0.832, "highest_NQR_line_MHz": 0.416}, "Si1": {"Vzz_1e21_V_per_m2": -1.74, "asymmetry": 0.17}, "Si2": {"Vzz_1e21_V_per_m2": -1.8, "asymmetry": 0.15}, "Si3": {"Vzz_1e21_V_per_m2": -1.79, "asymmetry": 0.16}, "Si4": {"Vzz_1e21_V_per_m2": -1.85, "asymmetry": 0.17}, "Si5": {"Vzz_1e21_V_per_m2": -1.73, "asymmetry": 0.15}, "Si6": {"Vzz_1e21_V_per_m2": -1.86, "asymmetry": 0.17}, "O1": {"Vzz_1e21_V_per_m2": 5.02, "asymmetry": 0.38, "Vzz_axis": "at 12° to its shortest bond (to Si)", "isotope": "17O", "quadrupole_coupling_size_MHz": 3.11, "highest_NQR_line_MHz": 0.908}, "O2": {"Vzz_1e21_V_per_m2": 5.23, "asymmetry": 0.44, "Vzz_axis": "at 14° to its shortest bond (to Si)", "isotope": "17O", "quadrupole_coupling_size_MHz": 3.24, "highest_NQR_line_MHz": 0.937}, "O3": {"Vzz_1e21_V_per_m2": 5.06, "asymmetry": 0.39, "Vzz_axis": "at 13° to its shortest bond (to Si)", "isotope": "17O", "quadrupole_coupling_size_MHz": 3.13, "highest_NQR_line_MHz": 0.913}, "O4": {"Vzz_1e21_V_per_m2": 5.02, "asymmetry": 0.33, "Vzz_axis": "at 14° to its shortest bond (to Si)", "isotope": "17O", "quadrupole_coupling_size_MHz": 3.11, "highest_NQR_line_MHz": 0.913}, "O5": {"Vzz_1e21_V_per_m2": 5.03, "asymmetry": 0.34, "Vzz_axis": "at 13° to its shortest bond (to Si)", "isotope": "17O", "quadrupole_coupling_size_MHz": 3.11, "highest_NQR_line_MHz": 0.914}, "O6": {"Vzz_1e21_V_per_m2": 5.04, "asymmetry": 0.4, "Vzz_axis": "at 13° to its shortest bond (to Si)", "isotope": "17O", "quadrupole_coupling_size_MHz": 3.12, "highest_NQR_line_MHz": 0.909}, "O7": {"Vzz_1e21_V_per_m2": 5.25, "asymmetry": 0.5, "Vzz_axis": "at 13° to its shortest bond (to Si)", "isotope": "17O", "quadrupole_coupling_size_MHz": 3.25, "highest_NQR_line_MHz": 0.934}, "O8": {"Vzz_1e21_V_per_m2": 5.29, "asymmetry": 0.48, "Vzz_axis": "at 13° to its shortest bond (to Si)", "isotope": "17O", "quadrupole_coupling_size_MHz": 3.27, "highest_NQR_line_MHz": 0.943}, "O9": {"Vzz_1e21_V_per_m2": 5.1, "asymmetry": 0.45, "Vzz_axis": "at 13° to its shortest bond (to Si)", "isotope": "17O", "quadrupole_coupling_size_MHz": 3.16, "highest_NQR_line_MHz": 0.914}, "O10": {"Vzz_1e21_V_per_m2": 4.98, "asymmetry": 0.39, "Vzz_axis": "at 12° to its shortest bond (to Si)", "isotope": "17O", "quadrupole_coupling_size_MHz": 3.08, "highest_NQR_line_MHz": 0.899}, "O11": {"Vzz_1e21_V_per_m2": 5.12, "asymmetry": 0.46, "Vzz_axis": "at 14° to its shortest bond (to Si)", "isotope": "17O", "quadrupole_coupling_size_MHz": 3.17, "highest_NQR_line_MHz": 0.916}, "O12": {"Vzz_1e21_V_per_m2": 5.09, "asymmetry": 0.37, "Vzz_axis": "at 13° to its shortest bond (to Si)", "isotope": "17O", "quadrupole_coupling_size_MHz": 3.15, "highest_NQR_line_MHz": 0.921}, "O13": {"Vzz_1e21_V_per_m2": 4.95, "asymmetry": 0.39, "Vzz_axis": "at 13° to its shortest bond (to Si)", "isotope": "17O", "quadrupole_coupling_size_MHz": 3.06, "highest_NQR_line_MHz": 0.894}, "O14": {"Vzz_1e21_V_per_m2": 5.3, "asymmetry": 0.49, "Vzz_axis": "at 13° to its shortest bond (to Si)", "isotope": "17O", "quadrupole_coupling_size_MHz": 3.28, "highest_NQR_line_MHz": 0.943}, "O15": {"Vzz_1e21_V_per_m2": 5.27, "asymmetry": 0.5, "Vzz_axis": "at 13° to its shortest bond (to Si)", "isotope": "17O", "quadrupole_coupling_size_MHz": 3.26, "highest_NQR_line_MHz": 0.937}, "O16": {"Vzz_1e21_V_per_m2": 5.08, "asymmetry": 0.48, "Vzz_axis": "at 14° to its shortest bond (to Si)", "isotope": "17O", "quadrupole_coupling_size_MHz": 3.14, "highest_NQR_line_MHz": 0.905}, "O17": {"Vzz_1e21_V_per_m2": 5.19, "asymmetry": 0.46, "Vzz_axis": "at 13° to its shortest bond (to Si)", "isotope": "17O", "quadrupole_coupling_size_MHz": 3.21, "highest_NQR_line_MHz": 0.928}, "O18": {"Vzz_1e21_V_per_m2": 4.9, "asymmetry": 0.39, "Vzz_axis": "at 12° to its shortest bond (to Si)", "isotope": "17O", "quadrupole_coupling_size_MHz": 3.03, "highest_NQR_line_MHz": 0.884}, "O19": {"Vzz_1e21_V_per_m2": 5.07, "asymmetry": 0.32, "Vzz_axis": "at 13° to its shortest bond (to Si)", "isotope": "17O", "quadrupole_coupling_size_MHz": 3.14, "highest_NQR_line_MHz": 0.924}, "O20": {"Vzz_1e21_V_per_m2": 4.9, "asymmetry": 0.37, "Vzz_axis": "at 13° to its shortest bond (to Si)", "isotope": "17O", "quadrupole_coupling_size_MHz": 3.04, "highest_NQR_line_MHz": 0.888}, "O21": {"Vzz_1e21_V_per_m2": 5.29, "asymmetry": 0.51, "Vzz_axis": "at 13° to its shortest bond (to Si)", "isotope": "17O", "quadrupole_coupling_size_MHz": 3.27, "highest_NQR_line_MHz": 0.939}, "O22": {"Vzz_1e21_V_per_m2": 5.31, "asymmetry": 0.49, "Vzz_axis": "at 13° to its shortest bond (to Si)", "isotope": "17O", "quadrupole_coupling_size_MHz": 3.28, "highest_NQR_line_MHz": 0.945}, "O23": {"Vzz_1e21_V_per_m2": 5.25, "asymmetry": 0.43, "Vzz_axis": "at 13° to its shortest bond (to Si)", "isotope": "17O", "quadrupole_coupling_size_MHz": 3.25, "highest_NQR_line_MHz": 0.942}, "O24": {"Vzz_1e21_V_per_m2": 5.01, "asymmetry": 0.37, "Vzz_axis": "at 13° to its shortest bond (to Si)", "isotope": "17O", "quadrupole_coupling_size_MHz": 3.1, "highest_NQR_line_MHz": 0.907}}}, "structure": {"cell": {"a": 11.693, "b": 16.554, "c": 10.102, "beta": 125.17}, "sites": [["Fe", "4a", 0, 0.063, 0], ["Fe", "4a", 0.1218, 0.4369, 0.248], ["Fe", "4a", 0.249, 0.1863, 0.0014], ["Fe", "4a", 0.3098, 0.1266, 0.3713], ["Fe", "4a", 0.3114, 0.3739, 0.8751], ["Fe", "4a", 0.3697, 0.1871, 0.7485], ["Cr", "4a", 0.0602, 0.2505, 0.1235], ["Cr", "4a", 0.0608, 0.25, 0.6242], ["Cr", "4a", 0.3117, 0.0005, 0.6241], ["Cr", "4a", 0.3116, 0.4997, 0.6244], ["Si", "4a", 0.0004, 0.4369, 0.4997], ["Si", "4a", 0.0611, 0.3762, 0.8747], ["Si", "4a", 0.062, 0.1242, 0.3754], ["Si", "4a", 0.1227, 0.0633, 0.7479], ["Si", "4a", 0.2504, 0.3124, 0.4995], ["Si", "4a", 0.3719, 0.3131, 0.2473], ["O", "4a", 0.015, 0.1884, 0.9319], ["O", "4a", 0.0439, 0.3545, 0.0204], ["O", "4a", 0.0807, 0.1467, 0.2309], ["O", "4a", 0.1061, 0.3116, 0.316], ["O", "4a", 0.1302, 0.3036, 0.8324], ["O", "4a", 0.166, 0.0614, 0.9335], ["O", "4a", 0.1658, 0.4531, 0.6426], ["O", "4a", 0.1691, 0.4504, 0.9139], ["O", "4a", 0.1743, 0.155, 0.7455], ["O", "4a", 0.1958, 0.0079, 0.2079], ["O", "4a", 0.2252, 0.1049, 0.5223], ["O", "4a", 0.2263, 0.2919, 0.6404], ["O", "4a", 0.2592, 0.2416, 0.2075], ["O", "4a", 0.3088, 0.4034, 0.5072], ["O", "4a", 0.3148, 0.4042, 0.2419], ["O", "4a", 0.3604, 0.2404, 0.5338], ["O", "4a", 0.3962, 0.2935, 0.1064], ["O", "4a", 0.3975, 0.1036, 0.2294], ["O", "4a", 0.4263, 0.0081, 0.5383], ["O", "4a", 0.448, 0.1546, 0.002], ["O", "4a", 0.4548, 0.4505, 0.8352], ["O", "4a", 0.4573, 0.4537, 0.1062], ["O", "4a", 0.4594, 0.0608, 0.8151], ["O", "4a", 0.491, 0.3037, 0.9163]], "relaxed_in": "r²SCAN+U (U = 2.5 eV on Fe and 1 eV on Cr)", "starting_structure": "a calculated one from the Materials Project"}, "ground_state": {"method": "r²SCAN+U", "program": "dft", "energy_above_hull_meV_per_atom": 34, "magnetic_order": "ferromagnetic", "kind_of_order_is_decided_in_this_method": false}, "notes_on_the_results": {"notes": ["By Löwdin's projections, O14's p orbital along the axis of Vzz holds 1.64 electrons, and the two across it 1.78 each on average; O22's p orbital along the axis of Vzz holds 1.64 electrons, and the two across it 1.78 each on average; O8's p orbital along the axis of Vzz holds 1.64 electrons, and the two across it 1.78 each on average. These counts move charge from anions to cations, so they compare only between sites with like neighbours, and to about 0.03 electron. In our tests an imbalance of under 0.2 electron followed the gradient poorly.", "The remaining notes are on the crystal's structure and ground state.", "The crystal's structure is within 0.1 Å of space group Ia-3d.", "The crystal's relaxation began in space group Ia-3d with 80 atoms in the primitive cell, and didn't keep that symmetry.", "The magnetic order is undecided, since the lowest states are too close to rank with confidence.", "The electrons with a U may settle in several states, and this is the lowest that a search found in this cell."]}, "run_times": {"this_property": ["r²SCAN+U single point with electric field gradients (80 atoms, 60 k-points, spin-polarised): 17 min on 16 vCPUs (AMD EPYC).", "r²SCAN+U single point (80 atoms, 60 k-points, spin-polarised): 18 min on 16 vCPUs (AMD EPYC).", "Together these used 9.4 vCPU-hours."]}}